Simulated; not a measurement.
{"stack_from_the_bottom_up": "W-terminated WC(0001) | Mo(110)", "subject": "The electrical resistance and the adhesion of a clean, sharp join of two conductors, as at the floor of a via in a chip's wiring.", "series": ["Sharp joins with W-terminated WC(0001) (what changes is the other conductor, and with it the match of the lattices)", "Sharp joins with Mo(110) (what changes is the other conductor, and with it the match of the lattices)"], "method": {"structure": "Plane-wave PAW r²SCAN in our DFT code, at 0 K, with a smooth cutoff centred on 450 eV and no spin–orbit coupling. The slab has 173 atoms and 104 Å², with vacuum beyond it and a dipole correction. Its crystals share one plane lattice, at which each bulk was relaxed along the normal. Each lead's outer planes keep that bulk's spacing, and the upper ones move as one block. The rest was relaxed with 8 k-points in the plane and 0.2 eV of Gaussian smearing, without spin.", "search": "The learned potentials PET-MAD-XS and PET-MAD proposed forms, in 360 relaxations and short anneals. Those varied each crystal's translation and twin, and the number of each lead's atoms at its face (by whole formula units), which come from or go to its bulk. 2 of 2 independent searches ended within 0.01 J/m² of PET-MAD's lowest. r²SCAN relaxed 1 form, and the lowest that kept both leads' crystals whole is given. The faces, their terminations and orientation, and the repeat were chosen, and not searched. The interfaces were kept sharp, so mixing and reaction weren't tried.", "resistance": "Landauer transmission at zero bias between two semi-infinite perfect crystals, from plane-wave PAW DFT in our DFT code, in r²SCAN, PBEsol, LAK (the meta-GGA of Lebeda, Aschebrock and Kümmel) and PBEsol+SOC (with spin–orbit coupling), all on one structure. The junction's potential comes from a slab of 360 atoms, with about 15 Å or more of each crystal, k-points that span 57 Å or more, Fermi–Dirac occupations at 300 K and no search for lower electronic states. Each crystal's potential comes from a bulk run of its own. The plane waves fade out smoothly around 450 eV in r²SCAN, 390 eV in PBEsol, 570 eV in LAK and 390 eV in PBEsol+SOC. The conductance per area, G, is averaged over the electrons' energies at 300 K, with the atoms at rest, and is summed over 640 inequivalent k-points in r²SCAN, which the program refined. With G₁ and G₂ the perfect crystals' ballistic conductances, the specific resistance is 1/G − (1/G₁ + 1/G₂)/2, a formula that takes the arriving electrons' directions to be randomised. 1 fΩ m² is 10⁻¹⁵ Ω m².", "adhesion": "The work of adhesion parts two materials. A bare lead is left with a perfect, pure face, for which any atoms come from or go to its bulk. Each half keeps the stack's plane lattice, and was shaken and relaxed by r²SCAN, with no search for reconstructions. The energies are single points with 18 k-points and 0.15 eV of smearing, extrapolated to none, each with a search for lower electronic states, which tries other magnetic orders in r²SCAN only. PBEsol and RPBE use r²SCAN's structures, scaled evenly to their own mean volume of the two leads."}, "checks_and_errors": {"resistance": "This method missed its lab check. On sharp joins of 27 pairs of elemental metals, the main method differed from the resistances measured in cold, mostly sputtered multilayers by a factor of 1.8 on average, with 16 too high, and several off by over threefold. A magnet counted by a quarter of the sum of its two spins' resistances. Without the 4 pairs that mix most in those samples the mean factor was 1.6. Where two pairs' measurements differ by over 75%, it ordered them rightly 83% of the time. Through a layer of h-BN it was many orders of magnitude under the one measurement, whose transferred sheet may not have been in clean contact. We found no usable measurement for a conducting liner, a residue or a compound's join. As a second code, SIESTA with TBtrans repeated 88 of our smaller junctions in PBEsol, on the same structures and by the same formula. Of those, 53 had a liner or residue, and 81 were drawn at random. It gave no result on 2 more. It hadn't finished 2 more. Our DFT code's whole resistance differed from SIESTA's by a median 1.9%, and by at most 17%.", "adhesion": "Works of adhesion missed our lab check, on 12 similar pairs, nearly all with Cu. Clean cells at 0 K differed from the measurements, most of which were made hot, by 99% of their size on average (10 too high).", "our_tests_of_these_stacks": "In 12 stacks, longer leads with refined k-points moved the resistance by under 4%, but by 9% through graphene. In eight, denser k-points moved the work by under 1%. Relaxing 4 Å more of each lead moved the work by up to 3%, and the resistance by up to 4% in six joins and by 5, 9 and 21% through three crystalline films. In 12 joins drawn at random, a search of twice the effort from another seed found a form over 0.01 J/m² lower once, by 0.02 J/m². Another orientation can change both values far more. ", "limits": "A real join is often rough, mixed or contaminated. A small repeat has no widely spaced misfit dislocations, and fixes the crystals' orientation and strain."}, "layers_in_r²SCAN": {"lower WC": {"crystal": "WC type", "surface_cells": 14, "principal_strains_in_the_plane_percent": [1.1, 0.1], "strain_along_the_normal_percent": -0.2}, "upper Mo": {"crystal": "bcc", "surface_cells": 15, "principal_strains_in_the_plane_percent": [-0.1, -1.1], "strain_along_the_normal_percent": 0.5, "least_angle_between_its_closest_rows_of_metal_atoms_and_those_of_the_crystal_below_deg": 0}, "atoms_added_to_the_lower_and_the_upper_lead's_perfect_face": [0, 0]}, "resistance": {"by_method": {"r²SCAN": {"specific_resistance_fOhm_m2": 5.79, "conductance_per_fOhm_m2": 0.1168, "perfect_crystal's_ballistic_conductance_per_fOhm_m2": {"lower WC": 0.213, "upper Mo": 1.17}, "percent_of_channels_reflected": {"lower WC": 45.2, "upper Mo": 90.0}, "percent_that_must_reflect_for_want_of_a_channel_at_the_same_wavevector_of_this_cell": {"lower WC": 0.0, "upper Mo": 82.0}, "program's_estimate_of_the_k_sum's_error_in_the_conductance_percent": 0.7}, "PBEsol": {"specific_resistance_fOhm_m2": 5.13, "conductance_per_fOhm_m2": 0.1303, "perfect_crystal's_ballistic_conductance_per_fOhm_m2": {"lower WC": 0.235, "upper Mo": 1.21}, "percent_of_channels_reflected": {"lower WC": 44.5, "upper Mo": 89.2}, "percent_that_must_reflect_for_want_of_a_channel_at_the_same_wavevector_of_this_cell": {"lower WC": 0.0, "upper Mo": 81.0}, "program's_estimate_of_the_k_sum's_error_in_the_conductance_percent": 0.7}, "LAK": {"specific_resistance_fOhm_m2": 6.75, "conductance_per_fOhm_m2": 0.1005, "perfect_crystal's_ballistic_conductance_per_fOhm_m2": {"lower WC": 0.182, "upper Mo": 1.11}, "percent_of_channels_reflected": {"lower WC": 44.6, "upper Mo": 91.0}, "percent_that_must_reflect_for_want_of_a_channel_at_the_same_wavevector_of_this_cell": {"lower WC": 0.0, "upper Mo": 84.0}, "change_in_the_resistance_on_every_other_k_point_percent": 4.0}, "PBEsol+SOC": {"specific_resistance_fOhm_m2": 5.47, "conductance_per_fOhm_m2": 0.1218, "perfect_crystal's_ballistic_conductance_per_fOhm_m2": {"lower WC": 0.215, "upper Mo": 1.19}, "percent_of_channels_reflected": {"lower WC": 43.4, "upper Mo": 89.8}, "percent_that_must_reflect_for_want_of_a_channel_at_the_same_wavevector_of_this_cell": {"lower WC": 0.0, "upper Mo": 82.0}, "change_in_the_resistance_on_every_other_k_point_percent": 7.1}}, "range_across_methods_as_percent_of_their_mean": 27.9, "what_it_adds_to_a_via_of_10_by_10_nm_in_r²SCAN_ohm": 57.9, "specific_resistance_if_the_join_scattered_every_electron_at_random_from_r²SCAN's_leads_fOhm_m2": 2.77}, "adhesion": {"lower WC | upper Mo": {"work_of_adhesion_J_m2": {"r²SCAN": 5.48, "PBEsol": 5.71, "RPBE": 4.8}, "work_functions_of_the_parted_faces_in_r²SCAN_eV": {"lower half": 5.08, "upper half": 4.58}}}, "with_copper_for_comparison": {"W-terminated WC(0001) | Cu(111)": {"specific_resistance_fOhm_m2": {"r²SCAN": 18.3, "PBEsol": 12.8, "LAK": 30.0, "PBEsol+SOC": 12.8}, "work_of_adhesion_J_m2": {"r²SCAN": 3.44, "PBEsol": 3.69, "RPBE": 2.77}}, "Cu(111) | Mo(110)": {"specific_resistance_fOhm_m2": {"r²SCAN": 1.46, "PBEsol": 1.39, "LAK": 1.53}, "work_of_adhesion_J_m2": {"r²SCAN": 3.58, "PBEsol": 3.82, "RPBE": 2.85}}}, "bonds_and_charges_in_r²SCAN": {"lower WC | upper Mo": {"spacing_of_the_two_first_layers_A": 2.33, "their_ranges_of_heights_A": [0.04, 0.11], "pairs_of_the_two_materials": {"C-Mo": {"shortest_A": 3.74}, "W-Mo": {"shortest_A": 2.67, "within_3.48_A": {"per_nm2": 46.1, "mean_A": 2.96}}}, "atoms_at_the_interface": {"lower WC": {"W": {"atoms": 14, "mean_bader_charge_e": 0.75}}, "upper Mo": {"Mo": {"atoms": 15, "mean_bader_charge_e": 0.0}}}}, "the leads' deeper relaxed planes": {"lower WC": {"C": {"atoms": 28, "mean_bader_charge_e": -1.49}, "W": {"atoms": 14, "mean_bader_charge_e": 1.47}}, "upper Mo": {"Mo": {"atoms": 30, "mean_bader_charge_e": 0.01}}}, "net_bader_charge_e_per_nm2": {"lower WC": -0.1, "upper Mo": 0.1}}, "notes": ["In LAK: a crystal has few channels. ", "The first transmission failed in PBEsol+SOC, and was run again with other settings. In r²SCAN, PBEsol and LAK the slab has about 15 Å of each crystal, k-points that span 57 Å and Fermi–Dirac occupations at 300 K. In PBEsol+SOC the slab has about 15 Å of each crystal, k-points that span 38 Å and Fermi–Dirac occupations at 300 K."], "structure": {"about": "The relaxed slab. Its first 42 atoms and its next 30 are perfect crystal, which the lower and the upper lead continue.", "cell_A": [[7.712, 0.0, 0.0], [0.0, 13.4954, 0.0], [0.0, 0.0, 33.0]], "atoms_A": [["W", 6.612, 12.209, 9.33], ["W", 7.162, 1.606, 9.33], ["W", 0.001, 4.498, 9.33], ["W", 0.552, 7.39, 9.33], ["W", 1.103, 10.281, 9.33], ["W", 1.654, 13.173, 9.33], ["W", 2.205, 2.57, 9.33], ["W", 2.756, 5.462, 9.33], ["W", 3.306, 8.354, 9.33], ["W", 3.857, 11.245, 9.33], ["W", 4.408, 0.642, 9.33], ["W", 4.959, 3.534, 9.33], ["W", 5.51, 6.426, 9.33], ["W", 6.061, 9.317, 9.33], ["C", -0.001, 0.001, 7.915], ["C", 0.55, 2.893, 7.915], ["C", 1.1, 5.785, 7.915], ["C", 1.651, 8.676, 7.915], ["C", 2.202, 11.568, 7.915], ["C", 2.753, 0.965, 7.915], ["C", 3.304, 3.857, 7.915], ["C", 3.855, 6.748, 7.915], ["C", 4.406, 9.64, 7.915], ["C", 4.956, 12.532, 7.915], ["C", 5.507, 1.929, 7.915], ["C", 6.058, 4.821, 7.915], ["C", 6.609, 7.712, 7.915], ["C", 7.16, 10.604, 7.915], ["W", 6.612, 12.209, 6.5], ["W", 7.162, 1.606, 6.5], ["W", 0.001, 4.498, 6.5], ["W", 0.552, 7.39, 6.5], ["W", 1.103, 10.281, 6.5], ["W", 1.654, 13.173, 6.5], ["W", 2.205, 2.57, 6.5], ["W", 2.756, 5.462, 6.5], ["W", 3.306, 8.354, 6.5], ["W", 3.857, 11.245, 6.5], ["W", 4.408, 0.642, 6.5], ["W", 4.959, 3.534, 6.5], ["W", 5.51, 6.426, 6.5], ["W", 6.061, 9.317, 6.5], ["Mo", 2.86, 0.055, 24.026], ["Mo", 5.43, 0.955, 24.026], ["Mo", 0.289, 1.854, 24.026], ["Mo", 2.86, 2.754, 24.026], ["Mo", 5.43, 3.654, 24.026], ["Mo", 0.289, 4.553, 24.026], ["Mo", 2.86, 5.453, 24.026], ["Mo", 5.43, 6.353, 24.026], ["Mo", 0.289, 7.253, 24.026], ["Mo", 2.86, 8.152, 24.026], ["Mo", 5.43, 9.052, 24.026], ["Mo", 0.289, 9.952, 24.026], ["Mo", 2.86, 10.851, 24.026], ["Mo", 5.43, 11.751, 24.026], ["Mo", 0.289, 12.651, 24.026], ["Mo", 1.574, 0.955, 26.266], ["Mo", 4.145, 1.854, 26.266], ["Mo", 6.715, 2.754, 26.266], ["Mo", 1.574, 3.654, 26.266], ["Mo", 4.145, 4.553, 26.266], ["Mo", 6.715, 5.453, 26.266], ["Mo", 1.574, 6.353, 26.266], ["Mo", 4.145, 7.253, 26.266], ["Mo", 6.715, 8.152, 26.266], ["Mo", 1.574, 9.052, 26.266], ["Mo", 4.145, 9.952, 26.266], ["Mo", 6.715, 10.851, 26.266], ["Mo", 1.574, 11.751, 26.266], ["Mo", 4.145, 12.651, 26.266], ["Mo", 6.715, 0.055, 26.266], ["W", 6.555, 12.208, 14.961], ["W", 7.314, 1.622, 14.983], ["W", 0.112, 4.524, 14.994], ["W", 0.483, 7.396, 14.989], ["W", 0.973, 10.274, 14.973], ["W", 1.67, 13.179, 14.97], ["W", 2.378, 2.595, 14.996], ["W", 2.807, 5.481, 14.989], ["W", 3.195, 8.358, 14.989], ["W", 3.751, 11.237, 14.962], ["W", 4.51, 0.652, 14.974], ["W", 5.115, 3.563, 14.998], ["W", 5.499, 6.437, 14.988], ["W", 5.929, 9.318, 14.985], ["C", 0.008, 13.474, 13.588], ["C", 0.64, 2.905, 13.611], ["C", 1.125, 5.806, 13.585], ["C", 1.589, 8.684, 13.579], ["C", 2.141, 11.546, 13.574], ["C", 2.808, 0.954, 13.608], ["C", 3.381, 3.875, 13.601], ["C", 3.846, 6.768, 13.582], ["C", 4.333, 9.638, 13.576], ["C", 4.924, 12.507, 13.576], ["C", 5.592, 1.933, 13.613], ["C", 6.113, 4.842, 13.591], ["C", 6.57, 7.728, 13.581], ["C", 7.087, 10.591, 13.573], ["W", 6.596, 12.206, 12.158], ["W", 7.193, 1.606, 12.167], ["W", 0.028, 4.501, 12.168], ["W", 0.536, 7.391, 12.165], ["W", 1.069, 10.279, 12.159], ["W", 1.654, 13.171, 12.162], ["W", 2.242, 2.57, 12.171], ["W", 2.768, 5.466, 12.166], ["W", 3.28, 8.353, 12.163], ["W", 3.829, 11.242, 12.157], ["W", 4.425, 0.641, 12.164], ["W", 4.994, 3.536, 12.17], ["W", 5.507, 6.429, 12.165], ["W", 6.028, 9.316, 12.161], ["C", 0.002, 0.001, 10.748], ["C", 0.566, 2.892, 10.755], ["C", 1.106, 5.785, 10.748], ["C", 1.64, 8.675, 10.743], ["C", 2.192, 11.568, 10.743], ["C", 2.762, 0.964, 10.752], ["C", 3.319, 3.856, 10.754], ["C", 3.854, 6.749, 10.746], ["C", 4.392, 9.638, 10.742], ["C", 4.952, 12.532, 10.745], ["C", 5.522, 1.928, 10.754], ["C", 6.069, 4.821, 10.751], ["C", 6.602, 7.712, 10.744], ["C", 7.147, 10.603, 10.742], ["Mo", 6.81, 10.834, 17.364], ["Mo", 1.644, 11.729, 17.341], ["Mo", 4.191, 12.633, 17.316], ["Mo", 6.728, 0.041, 17.336], ["Mo", 1.528, 0.955, 17.365], ["Mo", 4.049, 1.857, 17.347], ["Mo", 6.601, 2.751, 17.306], ["Mo", 1.473, 3.653, 17.278], ["Mo", 4.079, 4.561, 17.263], ["Mo", 6.694, 5.467, 17.258], ["Mo", 1.6, 6.372, 17.259], ["Mo", 4.213, 7.273, 17.271], ["Mo", 6.816, 8.169, 17.294], ["Mo", 1.691, 9.061, 17.325], ["Mo", 4.258, 9.948, 17.353], ["Mo", 5.444, 11.753, 19.583], ["Mo", 0.296, 12.652, 19.594], ["Mo", 2.86, 0.056, 19.584], ["Mo", 5.423, 0.958, 19.564], ["Mo", 0.276, 1.864, 19.552], ["Mo", 2.843, 2.766, 19.542], ["Mo", 5.411, 3.662, 19.528], ["Mo", 0.272, 4.557, 19.516], ["Mo", 2.85, 5.453, 19.509], ["Mo", 5.431, 6.35, 19.511], ["Mo", 0.301, 7.247, 19.521], ["Mo", 2.88, 8.145, 19.535], ["Mo", 5.454, 9.044, 19.55], ["Mo", 0.312, 9.946, 19.559], ["Mo", 2.879, 10.852, 19.566], ["Mo", 4.147, 12.649, 21.794], ["Mo", 6.716, 0.057, 21.795], ["Mo", 1.572, 0.96, 21.794], ["Mo", 4.14, 1.86, 21.79], ["Mo", 6.707, 2.758, 21.783], ["Mo", 1.567, 3.655, 21.777], ["Mo", 4.141, 4.553, 21.772], ["Mo", 6.715, 5.45, 21.77], ["Mo", 1.577, 6.348, 21.77], ["Mo", 4.151, 7.246, 21.772], ["Mo", 6.725, 8.145, 21.777], ["Mo", 1.585, 9.045, 21.785], ["Mo", 4.154, 9.944, 21.793], ["Mo", 6.721, 10.844, 21.797], ["Mo", 1.577, 11.746, 21.796]]}, "run_times": ["r²SCAN relaxation of a bulk crystal, in our DFT code (2 atoms): 11 s on 16 vCPUs (Intel Xeon).", "r²SCAN relaxation of a bulk crystal, in our DFT code (1 atoms): 4 s on 8 vCPUs (AMD EPYC).", "r²SCAN relaxation of the bulk crystals on their common plane lattice, in our DFT code (2 atoms): 55 s on 16 vCPUs (Intel Xeon).", "search for the stack's forms with the learned potentials PET-MAD-XS and PET-MAD, 2 runs (173 atoms): 822 to 966 s each on 16 vCPUs (AMD EPYC).", "r²SCAN relaxation of the stack, in our DFT code (173 atoms): 716 s on 32 vCPUs (AMD EPYC).", "r²SCAN single point, in our DFT code (173 atoms): 2,243 s on 32 vCPUs (Intel Xeon).", "r²SCAN relaxation of one of the parted halves, in our DFT code, 2 runs (75 to 98 atoms): 123 to 269 s each on 16 vCPUs (Intel Xeon).", "r²SCAN single point, in our DFT code, 2 runs (75 to 98 atoms): 1,015 to 2,203 s each on 16 vCPUs (AMD EPYC, Intel Xeon).", "PBEsol relaxation of a bulk crystal, in our DFT code (2 atoms): 26 s on 16 vCPUs (Intel Xeon).", "PBEsol relaxation of a bulk crystal, in our DFT code (1 atoms): 6 s on 8 vCPUs (AMD EPYC).", "PBEsol single point, in our DFT code, 2 runs (75 to 98 atoms): 589 to 2,411 s each on 16 vCPUs (AMD EPYC, Intel Xeon).", "RPBE relaxation of a bulk crystal, in our DFT code (2 atoms): 12 s on 16 vCPUs (AMD EPYC).", "RPBE relaxation of a bulk crystal, in our DFT code (1 atoms): 6 s on 8 vCPUs (AMD EPYC).", "RPBE single point, in our DFT code, 2 runs (75 to 98 atoms): 509 to 616 s each on 16 vCPUs (AMD EPYC).", "PBEsol single point, in our DFT code (173 atoms): 47 s on one H100.", "RPBE single point, in our DFT code (173 atoms): 39 s on one H100.", "r²SCAN transmission in our DFT code, 2 runs (360 atoms): 237 to 1,311 s each on one H100.", "PBEsol transmission in our DFT code, 2 runs (360 atoms): 201 to 1,176 s each on one H100.", "LAK transmission in our DFT code (360 atoms): 359 s on one H100.", "transmission in our DFT code, with no result as it ran out of memory, 2 runs: 44 to 45 s each on one H100.", "PBEsol+SOC transmission in our DFT code, in which at least one calculation stopped for want of memory, 3 runs: 8 to 811 s each on 32 vCPUs (Intel Xeon).", "PBEsol+SOC transmission in our DFT code (360 atoms): 1,641 s on one H100.", "transmission in our DFT code, with no result as it passed its time limit: 7,204 s on one H100."]}